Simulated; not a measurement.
{"film": "amorphous In–Ga–Zn oxide (In:Ga:Zn = 1:3:2)", "defect": "one added O", "series": "Added O atoms in amorphous In–Ga–Zn oxide (In:Ga:Zn = 1:3:2), from site to site", "method": "Plane-wave PAW DFT in our DFT code, at the one k-point (¼, ¼, ¼) and at the film's own fixed lattice. r²SCAN found the structures, with the middle of a smooth cutoff at 330 eV in the searches and then at 540 eV. HSE06, DD-PBE0 and HISS are single points at those structures, at 510 eV. DD-PBE0 has 1/ε∞ = 0.294 of exact exchange, by the film's calculated ε∞, and HISS is a double range-separated hybrid. An even number of electrons was relaxed without spin, and then tested for a lower magnetic state in r²SCAN, but in the hybrids only at a peroxide's saddles with a narrow gap. \"HSE06, relaxed\" is no single point, but has each structure converged again in HSE06. At each charge DFT relaxed starting structures about the site. Where a first round of those gave a form of the wanted sort, with an even number of electrons, a learned potential proposed more. The lowest form of that sort was taken, which needn't be the lowest in the cell. Where hops were searched, it then settled, step by step, into any lower minimum that it reaches with its charge kept, either over less than 0.2 eV or, if that minimum is no hop away, by a way no higher than its lowest hop. The film wasn't annealed about it. At −2 the added O is an oxide ion like the rest, and is taken to be the one that is left over when all O are matched to the perfect film's sites by the least movement. At 0 two O are bonded, as a peroxide. The first starts lay within about 3.5 Å of the chosen O, and were followed wherever they relaxed to. The charge −1, which has one hole within 4.2 Å of the added O, was searched from their forms. A single hole counts as trapped if two atoms have at least 0.45 of its spin in r²SCAN, by Hirshfeld's moments. r²SCAN tends to spread a hole, and to distort the film too little about it. It may find none where a hybrid would, and the hybrids' single points may bind one too weakly. That, or a missed form, would make the correlation energy U too low. So a hole was also relaxed in HSE06 directly, with the metals pushed back from one O near the defect, and the spin set there. It began from r²SCAN's lowest minimum, or from the form with no hole, and r²SCAN's starts may include its result. In \"HSE06, relaxed\", levels and comparisons between sites take the lower of the two forms, unless that hole went over 4.2 Å away. Where it's over 0.1 eV the lower, those comparisons leave out the other methods' values that involve this charge, as a film's means always do. They leave out those values in every method where HSE06's hole didn't stay at the defect, and r²SCAN's lies over 0.2 eV above one that spread or went elsewhere. A formation energy has the Fermi level at the same method's conduction edge, counts O from ½O₂ at rest, and has Kumagai and Oba's correction for a charge's images. A level (q/q′) is the Fermi level at which those charges' lowest forms tie. Unless they say otherwise, levels are counted from the same method's conduction edge in the perfect cell, with its atoms at rest, so a positive one is in the band. The valence edge is that cell's highest filled level, and a level under it means that the holes would rather be in the band. Two charges' forms may lie at different places, and what is calculated from both then includes the energy of that move. The edges are from a 2×2×2 mesh through Γ. Electrons that spread over more than a quarter of the atoms are the band's, and give no value. Atoms' charges and spins, lengths and harmonic wavenumbers are r²SCAN's, the last with all but the defect's own atoms held. A free energy adds the ideal gases, those atoms' modes and an O₂'s spin states, less the chosen O's three modes for each O of the film that those atoms include or replace, and no other change in the film's vibrations or edges. To see whether the glass itself had relaxed, each of r²SCAN's forms was undone and relaxed, which can miss a gain. A form one hop away wasn't, and may include one. It's the end of a hop that was recorded, and others may end lower. In, Ga and Zn count as bonded to O, F or N within 2.65, 2.35 and 2.5 Å, and to Cl within 0.35 more. Two anions are bonded within 2.1 Å, or 2.3 with Cl. A metal's count of O leaves out an added O₂. Its bond to O is broken or made if it passes that length by 0.15 Å on both sides. Coordinates are in Å from the middle of the defect's anions, or from the O that has most of a lone hole, as are a form's distances to the chosen site and to other forms. The film's change leaves out any atom that is added or taken out, with its bonds.", "film's_making": "The film is modelled by 8 cubic, periodic and stoichiometric cells of 168 atoms, with no surface and no hydrogen of their own. A learned potential cooled each from a melt, at 10 K/ps from 1,900 to 700 K, at no pressure. r²SCAN relaxed the cells to zero pressure, though a cube keeps a shear stress of about 1 GPa, and aged them: it put a vacancy (neutral, and +2) or a proton at each O, or a hydride beside each metal atom, relaxed, undid that and relaxed again, and kept any form that was over 0.04 eV lower with no O–O or metal–metal bond. A wider search can still find lower ones. A sputtered or ALD film isn't made so, and its structure may differ.", "known_errors": "At 30 sites of ten such defects in three compositions, r²SCAN's search was repeated with up to twice the starts and other random shakes. Of their 55 forms, 51 kept their energy within 0.05 eV. The other four differed by 0.3 to 0.5 eV (20 to 35% of r²SCAN's mean gap), two each way, so a search can miss a lower form. In cells four times as large, relaxed again in r²SCAN at the lower cutoff and with no new search, 55 formation energies moved by 0.13 eV, and 39 levels by 0.12 (root mean squares; both about 9% of that gap). Those of charged added O, of two holes and of two trapped electrons moved by up to 0.5. At the same structures, 16 r²SCAN levels differed in VASP by 0.04 eV, and 47 formation energies by 0.08 (root mean squares; 3 and 6% of that gap). From each method's conduction edge, 27 two-electron levels of added O, and of N, F or Cl in an O's place, lay on average 0.60 eV higher in r²SCAN than in the RPA with G₀W₀'s edge, and 0.42 higher in HSE06 (20 and 14% of G₀W₀'s gap). DD-PBE0's and HISS's differed from the RPA's by 2 and 4% of it (root mean squares).", "lab_check": "No energy or level of this defect in an amorphous film was compared with a measurement, so those and their trends with composition are unchecked. We found no sound measured energy of a peroxide of In, Ga or Zn. In crystals, the enthalpies of making Li₂O₂, SrO₂ and BaO₂ from their metals' oxides and O₂ were compared with measured ones, at 298 K and with r²SCAN's harmonic modes. HSE06's were too high by 0.29 eV for each added O (a root mean square; 49% of their size), which misses our bar of 0.2 eV, DD-PBE0's by 49%, HISS's by 41% and r²SCAN's by 27%. HSE06's changes between metals were off by 17% of the measured changes, within our bar of 50%. HSE06's gap of amorphous InGaZnO₄ is 21% under measured ones, and DD-PBE0's and HISS's are 8 to 9% over.", "cell": {"atoms": "In12 Ga36 Zn24 O96", "side_Å": 12.92, "film's_density_g/cm³": 5.48}, "site": "cell 4, site 157, an O that was chosen at random, apart from its cell's others", "cell's_gap_eV": {"r²SCAN": 1.77, "HSE06": 2.94, "DD-PBE0": 4.08, "HISS": 3.84, "HSE06, relaxed": 2.99}, "calculated_static_permittivity_in_the_correction": 11.3, "charges": [{"charge": "0", "starting_structures": "45", "it_is": "a peroxide ion", "bonds": ["O–O at 1.469 Å"], "its_anions": [{"atom": "O", "its_metals_(and_how_many_O_each_has)": "Ga at 1.87 Å (4 O), Zn at 2.05 Å (4 O)", "Bader_charge_e": -0.73}, {"atom": "O", "its_metals_(and_how_many_O_each_has)": "Zn at 2.07 Å (5 O), In at 2.14 Å (5 O)", "Bader_charge_e": -0.69}], "from_the_chosen_site_Å": 3.09, "film's_change": {"furthest_move": "O by 0.65 Å", "move_over_0.5_Å": "1 O", "bonds_broken": "1 In–O"}, "atoms_within_3.5_Å_xyz": "O 0.51 0.40 0.35; O -0.51 -0.40 -0.35; Ga 2.00 0.49 -0.76; Zn 0.76 0.50 2.39; In -0.32 -2.53 -0.36; Zn -2.51 -0.17 -0.82; O 1.86 0.19 -2.54; O -0.53 -2.57 1.74; O 1.51 -2.46 -1.34; O -2.25 -2.21 -0.90; O -2.63 1.72 -0.98; O 2.34 2.29 -0.48; O -0.95 0.23 3.20; O 3.31 -0.60 -0.05; O 0.13 2.37 -2.52", "its_own_atoms'_wavenumbers_cm⁻¹": [905, 559, 450, 320, 188, 159], "formation_energy_eV": {"r²SCAN": 0.9, "HSE06": 1.06, "DD-PBE0": 1.05, "HISS": 0.99, "HSE06, relaxed": 1.05}, "to_add_for_a_free_energy_eV": {"against": "0.2 bar of O₂"}}, {"charge": "−1", "starting_structures": "9, of which 6 spread the hole over many atoms and 1 trapped their charge on other atoms", "its_anions": [{"atom": "O", "its_metals_(and_how_many_O_each_has)": "Ga at 1.99 Å (5 O), Ga at 2.10 Å (5 O), Zn at 2.26 Å (5 O), Ga at 2.27 Å (5 O)", "Bader_charge_e": -1.04, "spin": 0.47}], "atoms_with_at_least_0.1_of_the_hole's_spin": [{"atom": "O", "its_metals_(and_how_many_O_each_has)": "Ga at 1.99 Å (5 O), Ga at 2.10 Å (5 O), Zn at 2.26 Å (5 O), Ga at 2.27 Å (5 O)", "Bader_charge_e": -1.04, "spin": 0.47, "is_the_defect's_own_atom": true}, {"atom": "O", "its_metals_(and_how_many_O_each_has)": "Ga at 1.91 Å (5 O), Ga at 1.93 Å (5 O), In at 2.20 Å (5 O)", "Bader_charge_e": -1.2, "spin": 0.23, "from_the_first_Å": 2.3, "is_the_defect's_own_atom": false}, {"atom": "O", "its_metals_(and_how_many_O_each_has)": "Ga at 1.82 Å (5 O), Zn at 1.95 Å (5 O), Zn at 1.99 Å (4 O)", "Bader_charge_e": -1.2, "spin": 0.18, "from_the_first_Å": 2.49, "is_the_defect's_own_atom": false}], "from_the_chosen_site_Å": 2.6, "film's_change": {"furthest_move": "O by 0.45 Å", "bonds_made": "1 Zn–O"}, "atoms_within_3.5_Å_xyz": "O 0.00 0.00 0.00; Ga 1.49 1.30 -0.15; Ga 1.02 -1.77 0.50; Zn -2.06 0.53 0.75; Ga -0.80 -1.00 -1.87; O 2.15 -0.23 0.78; O -2.26 -0.38 -0.96; O 0.22 -2.37 -1.13; O 0.39 2.45 -1.19; O -1.36 2.25 1.44; O -0.13 -2.39 1.83; O 0.24 0.08 -3.01; Ga -0.22 1.84 -2.85; Ga -0.73 -1.15 3.13; O -2.36 -0.52 2.45; O 2.14 2.45 1.20; Zn -0.87 3.37 -0.04", "formation_energy_eV": {"r²SCAN": 0.19, "HSE06": 0.47, "DD-PBE0": 0.03, "HISS": 0.23, "HSE06, relaxed": 0.4}, "of_which_the_images'_correction_in_r²SCAN_eV": 0.12, "the_hole_as_it_relaxed_in_HSE06_directly,_with_that_method's_lengths_and_spins": {"its_anions": [{"atom": "O", "its_metals_(and_how_many_O_each_has)": "Ga at 1.94 Å (5 O), Ga at 2.03 Å (5 O)", "spin": 0.56}], "atoms_with_at_least_0.1_of_the_hole's_spin": [{"atom": "O", "its_metals_(and_how_many_O_each_has)": "Ga at 1.94 Å (5 O), Ga at 2.03 Å (5 O)", "spin": 0.56, "is_the_defect's_own_atom": true}, {"atom": "O", "its_metals_(and_how_many_O_each_has)": "Ga at 1.94 Å (5 O), Ga at 1.97 Å (5 O), In at 2.21 Å (5 O)", "spin": 0.32, "from_the_first_Å": 2.19, "is_the_defect's_own_atom": false}], "from_the_chosen_site_Å": 2.6, "from_the_other_charges'_forms_Å": {"0": 5.0, "−2": 0.2}, "film's_change": {"furthest_move": "O by 0.52 Å", "move_over_0.5_Å": "1 O"}, "formation_energy_eV": {"HSE06, relaxed": 0.4}}}, {"charge": "−2", "starting_structures": "39", "it_is": "an oxide ion", "its_anions": [{"atom": "O", "its_metals_(and_how_many_O_each_has)": "Ga at 1.90 Å (5 O), Zn at 2.03 Å (4 O), Ga at 2.05 Å (5 O), Ga at 2.09 Å (5 O)", "Bader_charge_e": -1.33}], "from_the_chosen_site_Å": 2.5, "film's_change": {"furthest_move": "O by 1.06 Å", "move_over_0.5_Å": "3 O and 4 Zn", "bonds_broken": "5 Zn–O", "bonds_made": "4 Zn–O"}, "atoms_within_3.5_Å_xyz": "O 0.00 0.00 0.00; Ga 1.42 1.25 -0.13; Zn -1.78 0.39 0.88; Ga 1.03 -1.68 0.57; Ga -0.90 -0.90 -1.66; O 2.26 -0.18 0.94; O 0.15 -2.34 -1.02; O -2.45 -0.36 -0.78; O 0.35 2.50 -1.14; O 0.16 0.13 -2.88; O -0.12 -2.32 1.93; O -1.63 2.32 1.40; Ga -0.31 1.89 -2.79; O 2.07 2.40 1.27; Zn 2.05 0.95 2.59; O -2.31 -0.49 2.57", "its_own_atoms'_wavenumbers_cm⁻¹": [598, 454, 358], "formation_energy_eV": {"r²SCAN": -1.13, "HSE06": -1.32, "DD-PBE0": -2.26, "HISS": -2.05, "HSE06, relaxed": -1.38}, "of_which_the_images'_correction_in_r²SCAN_eV": 0.38, "to_add_for_a_free_energy_eV": {"against": "0.2 bar of O₂"}}], "between_the_charges'_forms_in_r²SCAN_Å": {"0 and −1": 5.0, "0 and −2": 4.9, "−1 and −2": 0.1}, "levels_from_the_conduction_edge_eV": {"(0/−2)": {"r²SCAN": -1.02, "HSE06": -1.19, "DD-PBE0": -1.66, "HISS": -1.52, "HSE06, relaxed": -1.21}, "(0/−1)": {"r²SCAN": -0.71, "HSE06": -0.59, "DD-PBE0": -1.02, "HISS": -0.76, "HSE06, relaxed": -0.65}, "(−1/−2)": {"r²SCAN": -1.32, "HSE06": -1.79, "DD-PBE0": -2.3, "HISS": -2.28, "HSE06, relaxed": -1.78}}, "those_levels_over_the_valence_edge_eV": {"(0/−2)": {"r²SCAN": 0.75, "HSE06": 1.75, "DD-PBE0": 2.42, "HISS": 2.32, "HSE06, relaxed": 1.77}, "(0/−1)": {"r²SCAN": 1.06, "HSE06": 2.35, "DD-PBE0": 3.06, "HISS": 3.08, "HSE06, relaxed": 2.34}, "(−1/−2)": {"r²SCAN": 0.45, "HSE06": 1.15, "DD-PBE0": 1.78, "HISS": 1.57, "HSE06, relaxed": 1.21}}, "correlation_energy_U,_the_second_electron's_level_less_the_first's_eV": {"r²SCAN": -0.61, "HSE06": -1.2, "DD-PBE0": -1.28, "HISS": -1.51, "HSE06, relaxed": -1.13}, "stablest_of_these_charges_at_the_conduction_edge,_before_any_hop": {"r²SCAN": "−2", "HSE06": "−2", "DD-PBE0": "−2", "HISS": "−2", "HSE06, relaxed": "−2"}, "those_methods_agree_on_it": true, "notes": ["At charge −1, r²SCAN's search also reached a form that is 0.18 eV lower, but isn't counted, as it traps its charge on other atoms.", "At charge −1, r²SCAN's search also reached a form that is 0.16 eV lower, but isn't counted, as it spreads its hole over many atoms."], "note_on_the_runs": "A run of rough relaxations has up to four, with the time of all and the steps of the longest.", "run_times": ["rough r²SCAN relaxations of a search, in our DFT code, 37 runs (168 to 169 atoms): 155 to 2,204 s each on 4 vCPUs (AMD EPYC, Intel Xeon).", "relaxations with a learned potential, and not DFT, 2 runs (169 atoms): 6 s each on one shared H100.", "r²SCAN relaxation and single point, in our DFT code, 6 runs (168 to 169 atoms): 213 to 604 s each on 8 vCPUs (AMD EPYC, Intel Xeon).", "single points in HSE06, DD-PBE0, HISS, with the search for lower states, in our DFT code, 4 runs (169 atoms): 41 to 119 s each on one H100.", "HSE06 relaxation and single point, in our DFT code, 5 runs (169 atoms): 30 to 59 s each on one H100.", "r²SCAN force constants by finite differences, in our DFT code, 3 runs (168 to 169 atoms): 271 to 559 s each on 8 vCPUs (AMD EPYC, Intel Xeon).", "the molecule O₂ in each method, in our DFT code (2 atoms): 68 s on one H200.", "rough r²SCAN relaxations of a search, in our DFT code (168 atoms): 7 s on one H200.", "r²SCAN relaxation and single point, in our DFT code (168 atoms): 17 s on one H200.", "single points in HSE06, DD-PBE0, HISS, with the search for lower states, in our DFT code (168 atoms): 49 s on one H200.", "HSE06 relaxation and single point, in our DFT code (168 atoms): 21 s on one H200.", "single points in r²SCAN, HSE06, DD-PBE0, HISS, with the search for lower states, in our DFT code (168 atoms): 129 s on one H200.", "single points in HSE06, with the search for lower states, in our DFT code (168 atoms): 38 s on one H200."]}